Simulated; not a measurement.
{"formula": "C24H20N4O4", "space_group": "P-1", "property": "refractive index and optical absorption", "method": {"name": "r²SCAN+rVV10 by independent particles, moved to HSE06's gap, without excitons, local fields, phonons or spin–orbit coupling", "program": "dft", "known_error": "In our tests on three crystals of molecules or rare-gas atoms the refractive index was 6 to 9% too high, partly because their relaxed cells are denser than the measured ones."}, "notes": ["Local fields, which are strong in a molecule or a molecular ion, would lower the index most along its bonds, and can halve the birefringence, though they hardly changed a carbonate's.", "The onsets rest on HSE06's gap, which is too narrow in such crystals, and leave out excitons, which lower a real edge and so take back much of that error, or reverse it. In our two tests, that gap lay 0.3 and 0.4 eV above the measured edge of absorption.", "Coordinates of k are in the reciprocal axes of the conventional cell.", "The remaining notes are on the crystal's structure and ground state.", "In a crystal of molecules, the gap in r²SCAN+rVV10 was typically 35 to 45% narrower than by G₀W₀ in our tests."], "values": {"refractive_index_at_long_wavelengths": 1.86, "electronic_permittivity": 3.46, "refractive_index_at_589_nm": 1.95, "refractive_index_at_589_nm_by_polarisation": {"at 37° from a": 1.57, "at 55° from b": 1.97, "at 26° from c": 2.24}, "birefringence_at_long_wavelengths": 0.547, "birefringence_at_589_nm": 0.67, "abbe_number": 11, "onset_of_direct_absorption_at_1_per_μm_eV": 3.16, "onset_above_band_gap_eV": 0.04, "onset_of_direct_absorption_at_10_per_μm_eV": 3.23, "direct_absorption_at_589_nm_per_μm": 0, "efficiency_of_an_ideal_solar_cell_0.5_μm_thick_by_direct_absorption_percent": 2.9}, "structure": {"cell": {"a": 7.468, "b": 8.823, "c": 8.931, "alpha": 61.06, "beta": 73.02, "gamma": 69.14}, "sites": [["C", "2i", 0.0242, 0.0131, 0.3345], ["C", "2i", 0.0308, 0.1327, 0.5241], ["C", "2i", 0.0558, 0.1468, 0.357], ["C", "2i", 0.1179, 0.3029, 0.2028], ["C", "2i", 0.2491, 0.8063, 0.0433], ["C", "2i", 0.3233, 0.4682, 0.596], ["C", "2i", 0.3255, 0.9509, 0.9384], ["C", "2i", 0.3573, 0.6885, 0.8342], ["C", "2i", 0.3919, 0.4382, 0.4481], ["C", "2i", 0.4258, 0.9601, 0.776], ["C", "2i", 0.4295, 0.5317, 0.6486], ["C", "2i", 0.4423, 0.8324, 0.7229], ["H", "2i", 0.0404, 0.029, 0.2036], ["H", "2i", 0.056, 0.2371, 0.5406], ["H", "2i", 0.1731, 0.7816, 0.1731], ["H", "2i", 0.1826, 0.449, 0.6688], ["H", "2i", 0.2022, 0.5692, 0.0857], ["H", "2i", 0.2683, 0.4697, 0.8943], ["H", "2i", 0.308, 0.0526, 0.9803], ["H", "2i", 0.3015, 0.3999, 0.4038], ["H", "2i", 0.4919, 0.0705, 0.6902], ["H", "2i", 0.5187, 0.8417, 0.5972], ["O", "2i", 0.128, 0.4254, 0.2342], ["O", "2i", 0.1572, 0.3029, 0.0566], ["N", "2i", 0.2661, 0.6814, 0.9917], ["N", "2i", 0.352, 0.5564, 0.8011]], "relaxed_in": "r²SCAN+rVV10", "starting_structure": "a measured one from the Crystallography Open Database"}, "ground_state": {"method": "r²SCAN+rVV10", "program": "dft", "energy_above_hull_meV_per_atom": 182, "magnetic_order": "none"}, "notes_on_the_results": {"notes": ["Every transition is moved up by 0.71 eV, which makes the least direct gap 3.16 eV, as in HSE06. The band gap in HSE06 is 3.12 eV, and without phonons nothing is absorbed between the two.", "The transition across r²SCAN+rVV10's least direct gap, at a point near k = (−0.21, 0.27, 0.07), is weak: its Kane energy 2|p|²/m is 0.58 eV, as a mean over polarisations. The first transition at that point whose mean Kane energy is 1 eV or more lies 0.92 eV higher. But absorption is strong just above that gap, so the transition across the least direct gap doesn't describe the edge.", "Some polarisation reaches 1 per μm at 3.16 eV, and at 3.56 eV all of them do, a spread of 0.39 eV. The first polarisation lies at 20° from c and the last at 22° from a, 79° apart.", "Up to 10 eV, the mean ε₂, smoothed by 0.1 eV, has 6 peaks, of which the lowest in energy and the most prominent are 1.5 at 3.3 eV, 3.9 at 4.1 eV, 3.3 at 6.3 eV and 1.8 at 7.6 eV.", "Sunlight (AM1.5G) offers 1.3 mA/cm² above the band gap of 3.12 eV, of which a film 500 nm thick on a mirror, with no reflection at its front, absorbs 1.1. With only the radiative loss of a perfect absorber with that gap, a film's efficiency would be 2.9%.", "The remaining notes are on the crystal's structure and ground state.", "Its volume ends 8% smaller than in the measured structure from which it began. The calculation leaves out thermal and zero-point expansion."]}, "run_times": {"this_property": ["HSE06 single point with band energies (52 atoms, 3×3×3 k-mesh, bands at 9 k-points): 31 s on 32 vCPUs (AMD EPYC).", "r²SCAN+rVV10 single point with independent-particle optics (52 atoms, 36 k-points, 200 bands, k·p interpolation between the k-points): 43 s on 16 vCPUs (AMD EPYC).", "r²SCAN+rVV10 single point with independent-particle optics (52 atoms, 36 k-points, 1 k-point for the optics, 67 empty bands): 26 s on 16 vCPUs (AMD EPYC).", "Together these used 35 vCPU-minutes."]}}